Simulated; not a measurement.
{"step": "SiH3Cl* → SiH3* + Cl*", "covered_by": "O*, 15 in the cell, or 12.1 a nm²", "face": "tetragonal MoSi₂(112)", "about": "Part of a network of reactions for the thermal atomic layer deposition of MoSi2 on itself. The slab was cut from the crystal at rev-vdW-DF2's lattice (a = 3.215, c = 7.867 Å), and is 8.3 Å thick, with its lowest 57% of atoms held and Si outermost. In rev-vdW-DF2 it had the lowest surface energy of 19 endings of 9 low-index faces that aren't polar, each in its smallest cell, at chemical potentials midway between those of the film's equilibria with its two neighbouring solids. In rev-vdW-DF2's tests of this slab with Cl, CO and an adatom, a finer k-mesh than the energies' moved an energy of adsorption by up to 0.02 eV (1.8%), a wider cell (where the site was the same) by 0.03 eV (2.3%), and more held layers by 0.09 eV (7.4%), where the percentages are of those energies' mean size. Its outer atoms shift off their symmetric places, in patterns that lie within 0.02 eV a cell of one another. The film is taken to be this form of the crystal, though it may grow in another, or be amorphous.", "method": "Plane-wave PAW DFT in our DFT code. rev-vdW-DF2 made the structures and vibrations, from starts that learned potentials proposed, and r²SCAN+rVV10, optB88-vdW and RPBE are single points on those structures. optB88-vdW is close kin to rev-vdW-DF2, so their agreement shows little. RPBE has no dispersion, so it binds large fragments too weakly, to the slab and to each other. A star marks what is adsorbed. Energies are electronic, with no zero-point energy unless they say so. PET-MAD ran with D3 dispersion. The slab is Mo24Si60, with its lowest 48 atoms held, in a cell of 1.24 nm² by 25 Å, with a dipole correction. Its k-mesh is 2×2 shifted for structures and 3×3 for energies, which are extrapolated from a Gaussian smearing of 0.2 eV. Each energy had a search for lower electronic states. rev-vdW-DF2's also tested for a magnet, and the other methods have spin only where it found one. In a bond or a structure the slab's atoms are marked (s) and the layer's (l), and z is from the slab's highest atom under the layer alone. Atoms count as bonded within 1.22 times the sum of their covalent radii plus 0.1 Å, and hollows of different stacking aren't told apart. Wavenumbers are with the slab held still, so by the reduced mass the stretch of a bond to one of its atoms is too low, by up to about half where that atom is much the lighter. The layer is held still too, so the stretch of a heavy atom's bond to one of its light atoms can be several times too low. The layer's copies are spectators, and whatever the equation names is added to them. Every structure has that same count, which stay whole on the slab but are arranged anew, and its energy is taken against the layer alone, as its own search arranged it, which needn't be the lowest way. What is added can squeeze the spectators into the rest of a small cell, which can cost more than on a wide face at this coverage. Only a metal atom that is added, bare or in a complex, may bond to spectators, and not if one of its ligands is their like. Any other bond to one counts as another species, and so as another step. Whether such a layer would form, or last at a process's temperature, isn't tested here. Each reactant and product is at its lowest found, in a cell of its own with the whole layer. But SiH3Cl* was sought by landing the free molecule, so a lower form may lie behind a barrier. A path may pass through such a form, and the values still count from the given one.", "the_layer_alone_in_rev-vdW-DF2": {"copies_by_their_bonds": {"O to 2 Si": 9, "O to 1 Mo and 2 Si": 6}, "it_rebuilds_the_face": "It moves atoms of the slab by up to about 1.5 Å."}, "search": "The learned potential PET-MAD began 18 scans and 40 guesses with the bonds half made, tried tops in 112 further arrangements of the spectators, and refined the lowest. DFT tried 1 of its lowest paths, and a lower one may exist. Moves between sites, of the spectators too, are taken to be faster than the step.", "known_errors": ["Against 15 barriers of small molecules on Ru, Rh, Ir and NiAl, derived from measurements (three are those of functionals that match molecular beams, one of them RPBE), the mean absolute error was 0.41 eV (46% of the mean size) in rev-vdW-DF2, 0.50 (55%) in r²SCAN+rVV10, 0.35 (39%) in optB88-vdW and 0.16 (18%) in RPBE. On average rev-vdW-DF2 put the 7 from the gas 0.56 eV (77%) too low, the 5 splittings on the surface 0.29 eV (31%) too low and the 3 recombinations 0.28 eV (22%) too high. In rev-vdW-DF2, 29 differences between them of over 0.2 eV (0.87 on average) were 58% off, and 86% had the right sign. So rev-vdW-DF2 missed our pass mark (0.2 eV and 25%, with differences under 50% off and 85% right in sign). RPBE met it. Trends between faces are barely tested. No measured case had a halogen, a precursor or a large ligand, or was on Mo or a silicide.", "That check is of clean faces. Among spectators only two values were checked, water's binding among O on Ru and CO's barrier to burning among O on Rh (with 0.44 of a layer, against the measured 0.5), and the mean absolute error was 0.18 eV (20% of the mean size) in rev-vdW-DF2, 0.33 (37%) in r²SCAN+rVV10, 0.18 (21%) in optB88-vdW and 0.27 (30%) in RPBE. These are too few for a pass.", "A lower arrangement may exist. A fragment that is no step's reactant has seldom had such a start.", "Of 161 random states and tops on covered faces, a search twice as long from another seed found one lower by over 0.1 eV for 29 (18%), by 1.12 eV at most, and only a higher one for 25. It found one for 1 of the 2 that had none.", "In 14 random cases with no spin in the narrower cells, VASP's r²SCAN+rVV10 gave the saddles' heights over their two ends within 0.008 eV of this program's on average (1.0% of their mean size), and 0.04 eV at worst."], "outcome": "The top is a saddle that was converged on DFT's forces, with a negative curvature along its mode. DFT relaxations from its two sides gave the structures before and after it. Those could stop at 0.05 eV/Å, so either may be a shelf and no true minimum.", "top_above_the_reactants_eV": {"covered": {"rev-vdW-DF2": 1.26, "r²SCAN+rVV10": 1.34, "optB88-vdW": 1.25, "RPBE": 1.44, "range": "0.19 eV, 14% of their mean size (0.09 eV without RPBE)"}, "clean": {"rev-vdW-DF2": 0.34, "r²SCAN+rVV10": 0.41, "optB88-vdW": 0.41, "RPBE": 0.52}}, "top_above_the_free_molecule_eV": {"covered": {"rev-vdW-DF2": 0.69, "r²SCAN+rVV10": 0.76, "optB88-vdW": 0.59, "RPBE": 1.53, "range": "0.94 eV, 105% of their mean size (0.17 eV without RPBE)", "signs": "agree"}, "clean": {"rev-vdW-DF2": 0.0, "r²SCAN+rVV10": 0.06, "optB88-vdW": 0.01, "RPBE": 0.66}}, "top_above_the_products_eV": {"covered": {"rev-vdW-DF2": 1.28, "r²SCAN+rVV10": 1.52, "optB88-vdW": 1.11, "RPBE": 1.19, "range": "0.41 eV, 32% of their mean size (0.41 eV without RPBE)"}, "clean": {"rev-vdW-DF2": 1.53, "r²SCAN+rVV10": 1.73, "optB88-vdW": 1.6, "RPBE": 1.74}}, "reaction_energy_eV": {"covered": {"rev-vdW-DF2": -0.02, "r²SCAN+rVV10": -0.18, "optB88-vdW": 0.13, "RPBE": 0.25, "range": "0.43 eV, 297% of their mean size (0.31 eV without RPBE)", "signs": "differ"}, "clean": {"rev-vdW-DF2": -1.19, "r²SCAN+rVV10": -1.32, "optB88-vdW": -1.19, "RPBE": -1.22}}, "rise_of_the_top_from_the_clean_face_eV": {"rev-vdW-DF2": 0.69, "r²SCAN+rVV10": 0.7, "optB88-vdW": 0.57, "RPBE": 0.87, "range": "0.30 eV, 42% of their mean size (0.13 eV without RPBE)", "signs": "agree"}, "rates": {"about": "By transition-state theory, at kT/h over the highest in free energy of the top and the two sides, with no tunnelling, diffusion or count of equivalent paths. Where two fragments meet, a constant is per site, and is to be multiplied by both coverages. The adsorbate's atoms vibrate harmonically on a rigid slab, with imaginary modes and those under 50 cm⁻¹ raised to that, which understates the entropy of what is loosely bound. They leave out the layer's own vibrations and the entropy of its arrangements.", "°C": [200, 300, 400], "forward": {"rev-vdW-DF2_zero_point_change_to_the_top_eV": -0.04, "rev-vdW-DF2_prefactor_over_the_top_at_300_°C_per_s": "2.3e+12", "log10_rate_constant_per_s": {"rev-vdW-DF2": [-0.6, 1.7, 3.3], "r²SCAN+rVV10": [-1.4, 1.0, 2.7], "optB88-vdW": [-0.5, 1.8, 3.4], "RPBE": [-2.6, 0.0, 1.9], "range": [2.1, 1.8, 1.5], "range_without_RPBE": [0.9, 0.8, 0.7]}}, "backward": {"rev-vdW-DF2_zero_point_change_to_the_top_eV": -0.04, "rev-vdW-DF2_prefactor_over_the_top_at_300_°C_per_s": "3.5e+13", "log10_rate_constant_per_s": {"rev-vdW-DF2": [0.2, 2.6, 4.3], "r²SCAN+rVV10": [-2.3, 0.5, 2.5], "optB88-vdW": [2.0, 4.1, 5.5], "RPBE": [1.2, 3.4, 5.0], "range": [4.3, 3.6, 3.0], "range_without_RPBE": [4.3, 3.6, 3.0]}}, "from_the_gas": {"about": "Of an ideal gas that is trapped at every collision, and then either leaves or takes this step, on 15 sites a nm². It assumes a free way to where the path begins, which may be a ready hole in the layer, so the real chance may be orders of magnitude lower.", "collisions_per_site_and_s_at_10_Pa": [9900.0, 9000.0, 8300.0], "log10_chance_per_collision_if_the_way_in_is_free": {"rev-vdW-DF2": [-11.1, -9.7, -8.6], "r²SCAN+rVV10": [-11.8, -10.2, -9.1], "optB88-vdW": [-10.0, -8.7, -7.8], "RPBE": [-20.0, -17.0, -14.9], "range": [10.0, 8.3, 7.1], "range_without_RPBE": [1.8, 1.5, 1.3]}}}, "in_rev-vdW-DF2": {"apart": {"SiH3Cl*": "Cl to 1 Si", "Cl*": "Cl to 1 Si", "SiH3*": "Si to 1 Mo and 2 Si; H to 1 Si"}, "along_the_path": {"before": {"eV_against_the_top_on_the_structures_mesh": -1.14, "parting_Si1–Cl5_Å": 2.09, "bonded": "no bond to the slab"}, "top": {"eV_against_the_top_on_the_structures_mesh": 0.0, "parting_Si1–Cl5_Å": 2.52, "bonded": "Si to 1 Si; Cl to 1 Si"}, "after": {"eV_against_the_top_on_the_structures_mesh": -0.85, "parting_Si1–Cl5_Å": 3.29, "bonded": "Si to 1 Si; Cl to 1 Si"}}, "at_the_top": {"bonds_to_the_slab_Å": {"Si1–Si(s)": [2.88], "Cl5–Si(s)": [2.24]}, "own_bonds_Å": {"Si1–H2": 1.48, "Si1–H3": 1.48, "Si1–H4": 1.5, "Si1–Cl5": 2.52}, "bader_charge_e": -0.24, "bader_charges_e": {"Si1": 2.27, "H2": -0.62, "H3": -0.62, "H4": -0.6, "Cl5": -0.67}, "work_function_eV": {"the_layer_alone": 5.82, "with_it": 5.45}, "moment_of_the_cell_μB": 0.25, "wavenumbers_cm-1": "234i 70 81 108 150 210 232 451 544 784 897 935 2084 2207 2239", "to_the_nearest_spectators_Å": ["H4–O(l) 2.47", "Cl5–O(l) 2.97", "Cl5–O(l) 3.09"], "structure_Å": "Si1 0.00 0.00 2.34; H2 1.18 0.00 3.24; H3 -1.24 -0.57 2.91; H4 -0.31 1.40 1.91; Cl5 0.59 -2.38 1.78; Si(s) 0.98 0.78 -0.25; Si(s) 0.03 -2.72 -0.36; O(l) 0.11 2.21 -0.39; O(l) -0.10 -4.43 -0.25; O(l) -1.71 -2.51 -0.28"}}, "notes": ["SiH3Cl* is bound differently on the clean face (no bond to the slab), so the two faces' values are of unlike states."], "notes_on_the_results": {"doubts": ["SiH3Cl*, with the layer, moves an atom of the slab by about 1.44 Å, so it doesn't simply lie on the face as that was cut.", "Cl*, with the layer, moves an atom of the slab by about 1.47 Å, so it doesn't simply lie on the face as that was cut.", "SiH3*, with the layer, moves an atom of the slab by about 1.46 Å, so it doesn't simply lie on the face as that was cut.", "The top, with the layer, moves an atom of the slab by about 1.45 Å, so it doesn't simply lie on the face as that was cut."]}, "run_times": ["a search for a fragment's layers with the learned potential PET-MAD (105 atoms): 2,355 s on 16 vCPUs (AMD EPYC).", "anneals by molecular dynamics, and relaxations with a learned potential, and not DFT (99 atoms): 109 s on one shared H100.", "relaxations with a learned potential, and not DFT (99 atoms): 1 s on one shared H100.", "rev-vdW-DF2 relaxation of a slab in our DFT code, 5 runs (99 atoms): 56 to 126 s each on 16 vCPUs (AMD EPYC, Intel Xeon).", "rev-vdW-DF2 single point on a slab in our DFT code, with a search for lower electronic states, 3 runs (99 to 104 atoms): 24 to 726 s each on 16 vCPUs (AMD EPYC).", "a search for a fragment's poses with the learned potential PET-MAD (89 atoms): 198 s on 16 vCPUs (AMD EPYC).", "a search for a step's saddles with the learned potential PET-MAD, 2 runs (89 to 104 atoms): 928 to 2,584 s each on 16 vCPUs (AMD EPYC, Intel Xeon).", "a search for a fragment's poses among spectators with the learned potential PET-MAD (104 atoms): 589 s on 16 vCPUs (AMD EPYC).", "rev-vdW-DF2 search for a saddle and its ends in our DFT code, with the learned potential PET-MAD choosing the steps (104 atoms): 369 s on 16 vCPUs (AMD EPYC).", "r²SCAN+rVV10 single point on a slab in our DFT code, with a search for lower electronic states (99 atoms): 122 s on 16 vCPUs (AMD EPYC).", "optB88-vdW single point on a slab in our DFT code, with a search for lower electronic states (99 atoms): 39 s on 16 vCPUs (AMD EPYC).", "RPBE single point on a slab in our DFT code, with a search for lower electronic states (99 atoms): 28 s on 16 vCPUs (AMD EPYC).", "r²SCAN+rVV10 single point on a slab in our DFT code, with a search for lower electronic states (104 atoms): 1,214 s on 32 vCPUs (Intel Xeon).", "optB88-vdW single point on a slab in our DFT code, with a search for lower electronic states (104 atoms): 353 s on 32 vCPUs (Intel Xeon).", "RPBE single point on a slab in our DFT code, with a search for lower electronic states (104 atoms): 237 s on 32 vCPUs (AMD EPYC).", "rev-vdW-DF2 force constants of an adsorbate by finite differences in our DFT code (104 atoms): 533 s on 16 vCPUs (Intel Xeon)."]}